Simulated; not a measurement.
{"formula": "Cs3PdH7", "space_group": "P4/mbm", "property": "spin–orbit splittings at the band edges", "method": {"name": "r²SCAN with spin–orbit coupling", "program": "dft", "known_error": "In our tests on 11 semiconductors with no atom heavier than tellurium, r²SCAN's split-off energies were typically 5% under the measured ones (in Carrier and Wei, arXiv:cond-mat/0403409), while its gaps are usually too narrow, and its spin splittings have had only one test against measurement (Sakano et al., arXiv:1205.3005)."}, "notes": ["The bands, and so the gap, were made self-consistent with spin–orbit coupling, with no atom moved.", "The crystal has an inversion, which with time reversal keeps every level twofold, so no band's spins are split.", "The remaining notes are on the crystal's structure and ground state.", "The gap in r²SCAN is typically 20 to 30% too narrow, by our tests."], "structure": {"cell": {"a": 8.391, "c": 6.241}, "sites": [["Cs", "2a", 0, 0, 0], ["Cs", "4h", 0.1913, 0.6913, 0.5], ["Pd", "2d", 0, 0.5, 0], ["H", "2b", 0, 0, 0.5], ["H", "4g", 0.1372, 0.6372, 0], ["H", "8k", 0.4022, 0.9022, 0.1837]], "relaxed_in": "r²SCAN", "starting_structure": "a guess, made by putting other elements into another crystal's structure, and relaxing or resizing it with learned potentials"}, "values": {"r²SCAN_gap_without_the_coupling_eV": 2.3, "r²SCAN_gap_with_the_coupling_eV": 2.3, "valence_top_at": "Z", "conduction_bottom_at": "Γ", "valence_spin_splitting_meV": 0, "valence_spin_splitting_coefficient_α_eV_Å": 0, "conduction_spin_splitting_meV": 0, "conduction_spin_splitting_coefficient_α_eV_Å": 0}, "ground_state": {"method": "r²SCAN", "program": "dft", "energy_above_hull_meV_per_atom": 3, "magnetic_order": "none"}, "notes_on_the_results": {"notes": ["Without the coupling, neither edge is a threefold level that lies clear of the other bands, so no split-off energy is given."]}, "run_times": {"this_property": ["r²SCAN+SOC single point with band energies (22 atoms, 24 k-points, with a search for the band edges over many further k-points): 11 s on 16 vCPUs (Intel Xeon)."]}}